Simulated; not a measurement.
{"formula": "La2Si2O7", "space_group": "P2_1/c", "property": "electronic permittivity and Born charges", "method": {"name": "HSE06 perturbation theory, with the ions held, on the structure from r²SCAN", "program": "dft", "known_error": "In our tests of HSE06 on 19 crystals without moments, the electronic permittivity was typically 2% from the measured one, and at worst 35% too low."}, "notes": ["The indices and the reflectance, at normal incidence, hold well below the gap and above the vibrations, and the polarisability is by Clausius and Mossotti's relation. A single permittivity is a mean over directions, and the single index and the reflectance follow from the mean electronic permittivity. The principal indices are listed lowest first, and the birefringence is their spread.", "Tensors have x along a and y in the plane of a and b, and a Born tensor is that of the atom at its site's listed position, with a row for each direction of the field. An element's sites are numbered in the structure's order.", "The structure's stability wasn't tested in HSE06.", "The remaining notes are on the crystal's structure and ground state.", "The gap in r²SCAN is typically 20 to 30% too narrow, by our tests."], "caution": "The crystal's structure or ground state is in some doubt; see the notes after the results.", "structure": {"cell": {"a": 5.444, "b": 8.794, "c": 14.23, "beta": 112.09}, "sites": [["La", "4e", 0.0201, 0.189, 0.2673], ["La", "4e", 0.346, 0.1097, 0.5891], ["Si", "4e", 0.2945, 0.7431, 0.028], ["Si", "4e", 0.4113, 0.5094, 0.6795], ["O", "4e", 0.0754, 0.6529, 0.0598], ["O", "4e", 0.2277, 0.7339, 0.9077], ["O", "4e", 0.2462, 0.5856, 0.7417], ["O", "4e", 0.2738, 0.035, 0.7538], ["O", "4e", 0.3345, 0.1683, 0.1734], ["O", "4e", 0.3315, 0.5821, 0.5668], ["O", "4e", 0.4294, 0.1445, 0.4208]], "relaxed_in": "r²SCAN", "starting_structure": "a calculated one from the Materials Project"}, "values": {"electronic_permittivity": 3.08, "refractive_index": 1.75, "principal_refractive_indices": [1.752, 1.753, 1.758], "birefringence": 0.006, "reflectance_below_the_gap": 0.075, "electronic_polarisability_Å3_per_formula_unit": 15.4, "electronic_permittivity_tensor": [[3.08, 0, -0.01], [0, 3.07, 0], [-0.01, 0, 3.08]], "born_charges_e": [{"site": "La1", "mean": 4.12, "tensor": [[4.3, -0.18, 0.1], [-0.19, 4.03, -0.55], [0.06, -0.56, 4.03]]}, {"site": "La2", "mean": 3.93, "tensor": [[3.86, -0.11, 0.04], [-0.04, 3.84, 0.34], [0, 0.4, 4.09]]}, {"site": "Si1", "mean": 3.09, "tensor": [[2.94, -0.06, -0.25], [0, 3.11, 0.07], [-0.08, 0.42, 3.22]]}, {"site": "Si2", "mean": 3.17, "tensor": [[2.96, 0.19, 0], [0.09, 3.46, -0.36], [0.03, 0.06, 3.1]]}, {"site": "O1", "mean": -2.04, "tensor": [[-2.38, -0.19, 0.01], [-0.18, -1.67, 0.01], [-0.08, -0.04, -2.08]]}, {"site": "O2", "mean": -2.05, "tensor": [[-1.95, 0.25, 0.05], [0.26, -1.31, 0.31], [0.07, 0.29, -2.89]]}, {"site": "O3", "mean": -2.1, "tensor": [[-2.22, 0.45, 0.04], [0.49, -2.32, -0.09], [0.1, -0.15, -1.77]]}, {"site": "O4", "mean": -2.06, "tensor": [[-2.36, -0.16, -0.18], [-0.26, -2.06, 0.05], [-0.19, 0.14, -1.76]]}, {"site": "O5", "mean": -2.16, "tensor": [[-1.9, 0.02, 0.37], [0.04, -3.02, 0.6], [0.31, 0.65, -1.56]]}, {"site": "O6", "mean": -1.78, "tensor": [[-1.03, -0.11, 0.15], [-0.07, -2.25, 0.91], [0.09, 0.89, -2.05]]}, {"site": "O7", "mean": -2.12, "tensor": [[-2.21, -0.04, -0.33], [-0.04, -1.81, -0.02], [-0.32, -0.03, -2.34]]}]}, "measured": ["Measured on La2Si2O7 (phase not stated): refractive index 1.752 (at 589 nm, least principal value)."], "ground_state": {"method": "r²SCAN", "program": "dft", "energy_above_hull_meV_per_atom": 5, "magnetic_order": "none"}, "notes_on_the_results": {"notes": ["The remaining notes are on the crystal's structure and ground state.", "The crystal lies 5 meV per atom above another structure of this formula, in space group P4_1."]}, "run_times": {"this_property": ["HSE06 single point (44 atoms, 6 k-points): 24 s on 16 vCPUs (AMD EPYC).", "HSE06 DFPT permittivity and Born charges with their ground state (44 atoms, 6 k-points): 9.1 min on 32 vCPUs (AMD EPYC).", "Together these used 5.0 vCPU-hours."]}}